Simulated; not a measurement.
{"formula": "MgPd2In", "space_group": "Cmcm", "property": "electric field gradients and quadrupole couplings", "method": {"name": "r²SCAN", "program": "our DFT code", "known_error": "In our tests on 74 crystals, 83 quadrupole couplings of various elements lay typically 10% from the measured ones, and within 25% four times in five, though small ones can be far off."}, "notes": ["The gradients are for atoms at rest. Vzz is the tensor's principal value of largest size. A coupling is the size of eQVzz/h, for the isotope's tabulated quadrupole moment Q (Stone, IAEA, INDC(NDS)-0833, 2021).", "Spin–orbit coupling is left out, which can move the gradients at and beside In. In our tests it moved some heavy elements' by next to nothing, and Bi's in Bi₂Se₃ by over half.", "The gradient at Pd is what is left of large parts that cancel. In our repeats of gradients over 0.3 × 10²¹ V/m² that passed our other checks, our DFT code's and VASP's sizes differed by over a quarter at 3 of 36 sites of Pd and 12 of 55 of Pt."], "caution": "Some of these results are doubtful; see the notes after them.", "values": {"sites": {"Mg": {"Vzz_1e21_V_per_m2": -0.19, "asymmetry": 0.27, "isotope": "25Mg", "quadrupole_coupling_size_MHz": 0.898, "highest_NQR_line_MHz": 0.266}, "Pd": {"Vzz_1e21_V_per_m2": -1.23, "asymmetry": 1.0, "isotope": "105Pd", "quadrupole_coupling_size_MHz": 19.6, "highest_NQR_line_MHz": 5.18}, "In": {"Vzz_1e21_V_per_m2": 1.87, "asymmetry": 0.4, "Vzz_axis": "along c", "isotope": "115In", "quadrupole_coupling_size_MHz": 34.9, "highest_NQR_line_MHz": 5.74}}}, "structure": {"cell": {"a": 6.324, "b": 9.149, "c": 4.594}, "sites": [["Mg", "4c", 0, 0.1263, 0.25], ["Pd", "8g", 0.2488, 0.8806, 0.25], ["In", "4c", 0, 0.6322, 0.25]], "relaxed_in": "r²SCAN", "starting_structure": "a calculated one from the Alexandria database"}, "ground_state": {"method": "r²SCAN", "program": "our DFT code", "energy_above_hull_meV_per_atom": 13, "magnetic_order": "none"}, "notes_on_the_results": {"notes": ["By Löwdin's projections, In's p orbital along the axis of Vzz holds 0.82 electrons, and the two across it 0.87 each on average. These counts move charge from anions to cations, so they compare only between sites with like neighbours, and to about 0.03 electron. In our tests an imbalance of under 0.2 electron followed the gradient poorly.", "At Mg and Pd, a coarser mesh of k-points may change the gradient by up to a quarter, or by 0.04 × 10²¹ V/m² where it is small.", "Where the asymmetry is near 1, Vzz's sign and axis say little.", "The remaining notes are on the crystal's structure and ground state.", "The crystal lies 13 meV per atom above another structure of this formula, one from the Materials Project in space group Fm-3m."]}, "run_times": {"this_property": ["Our DFT code, r²SCAN single point with electric field gradients, 2 runs (8 atoms): 13 s (1,408 k-points) and 18 s (3,042 k-points) on 16 vCPUs (Intel Xeon).", "Our DFT code, r²SCAN single point (8 atoms, 672 k-points): 24 s on 4 vCPUs (Intel Xeon).", "Together these used 9.9 vCPU-minutes."]}}